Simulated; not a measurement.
{"formula": "C16H17F3N2O2", "space_group": "P-1", "property": "effective masses", "method": {"name": "r²SCAN+rVV10 without spin–orbit coupling or phonons, as the bare bands' conductivity masses, averaged over each edge's carriers at 300 K", "program": "The DFT code and BoltzTraP2 26.3.1"}, "notes": ["A carrier's mass is the harmonic mean over directions.", "The distance to the next band is the least at one k-point, among the states within 0.1 eV of the edge.", "A density-of-states mass gives the effective density of states at 300 K, and can lie under the conductivity mass where a band isn't parabolic.", "Values are capped at 50 mₑ. A heavier mass is only rough, and the interpolation's noise can make it far too light.", "Coordinates of k are in the reciprocal axes of the conventional cell.", "The remaining notes are on the crystal's structure and ground state.", "In a crystal of molecules, the gap in r²SCAN+rVV10 was typically 35 to 45% narrower than by G₀W₀ in our tests."], "structure": {"cell": {"a": 8.929, "b": 9.39, "c": 10.172, "alpha": 74.4, "beta": 87.4, "gamma": 61.73}, "sites": [["C", "2i", 0.0532, 0.155, 0.2285], ["C", "2i", 0.0867, 0.1715, 0.0914], ["C", "2i", 0.1159, 0.8184, 0.7266], ["C", "2i", 0.1843, 0.1041, 0.3283], ["C", "2i", 0.1571, 0.9544, 0.731], ["C", "2i", 0.1945, 0.5537, 0.6654], ["C", "2i", 0.2191, 0.5261, 0.2449], ["C", "2i", 0.2203, 0.6979, 0.6698], ["C", "2i", 0.2489, 0.1406, 0.0549], ["C", "2i", 0.2417, 0.4931, 0.5432], ["C", "2i", 0.2374, 0.3355, 0.5446], ["C", "2i", 0.3013, 0.4936, 0.1146], ["C", "2i", 0.347, 0.07, 0.2917], ["C", "2i", 0.3505, 0.7039, 0.2386], ["C", "2i", 0.3797, 0.0882, 0.1549], ["C", "2i", 0.428, 0.6603, 0.1104], ["H", "2i", 0.0151, 0.7903, 0.9854], ["H", "2i", 0.0879, 0.6311, 0.2206], ["H", "2i", 0.1579, 0.0898, 0.4347], ["H", "2i", 0.1206, 0.3583, 0.4921], ["H", "2i", 0.2126, 0.4146, 0.3038], ["H", "2i", 0.2206, 0.4741, 0.0517], ["H", "2i", 0.2299, 0.8226, 0.21], ["H", "2i", 0.244, 0.2663, 0.6511], ["H", "2i", 0.2717, 0.1603, 0.9475], ["H", "2i", 0.3325, 0.6998, 0.6264], ["H", "2i", 0.3457, 0.2573, 0.4964], ["H", "2i", 0.427, 0.3802, 0.1409], ["H", "2i", 0.4485, 0.0288, 0.37], ["H", "2i", 0.4358, 0.7191, 0.3001], ["H", "2i", 0.4408, 0.7662, 0.0449], ["H", "2i", 0.4455, 0.4517, 0.8651], ["H", "2i", 0.5067, 0.0626, 0.1268], ["O", "2i", 0.1351, 0.4892, 0.7598], ["O", "2i", 0.3203, 0.6321, 0.0341], ["N", "2i", 0.2865, 0.5866, 0.4486], ["N", "2i", 0.3175, 0.5702, 0.3237], ["F", "2i", 0.0394, 0.1061, 0.6498], ["F", "2i", 0.1571, 0.9745, 0.8572], ["F", "2i", 0.3104, 0.9289, 0.6871]], "relaxed_in": "r²SCAN+rVV10", "starting_structure": "a measured one from the Crystallography Open Database"}, "values": {"electron_mass_mₑ": 28, "electron_masses_by_direction_mₑ": {"at 19° from the normal to the bc plane": 15, "at 17° from b": 33, "at 4° from the normal to the ab plane": "over 50"}, "electron_density_of_states_mass_mₑ": 11, "effective_density_of_conduction_states_at_300_K_per_cm3": 9.1e+20, "conduction_bottom_at": "Γ", "distance_to_the_next_conduction_band_eV": 0.0, "hole_mass_mₑ": "over 50", "hole_masses_by_direction_mₑ": {"at 17° from [11−1]": "over 50", "at 3° from [1−1−1]": "over 50", "at 15° from [1−11]": "over 50"}, "hole_density_of_states_mass_mₑ": 14, "effective_density_of_valence_states_at_300_K_per_cm3": 1.3e+21, "valence_top_at": "zone-boundary point k = (0.5, 0, −0.5)", "distance_to_the_next_valence_band_eV": 0.06}, "ground_state": {"method": "r²SCAN+rVV10", "program": "dft", "energy_above_hull_meV_per_atom": 311, "magnetic_order": "none"}, "notes_on_the_results": {"notes": ["Electrons, whose edge lies at Γ: 14.8 mₑ at 19° from the normal to the bc plane, 32.9 at 17° from b and 110 at 4° from the normal to the ab plane, with a harmonic mean of 27.9. Their density-of-states mass, with all bands and valleys, is 11.0 mₑ. At the edge's own wavevector, the next band lies 0.13 eV higher. Among the states within 0.1 eV of the edge, that vertical distance falls to zero.", "Holes, whose edge lies at the zone-boundary point k = (0.5, 0, −0.5): 60 mₑ at 17° from [11−1], 150 at 3° from [1−1−1] and 190 at 15° from [1−11], with a harmonic mean of 110. Their density-of-states mass, with all bands and valleys, is 14.2 mₑ. At the edge's own wavevector, the next band lies 0.15 eV lower. Among the states within 0.1 eV of the edge, that vertical distance falls to about 0.06 eV.", "The remaining notes are on the crystal's structure and ground state.", "Its volume ends 8% smaller than in the measured structure from which it began. The calculation leaves out thermal and zero-point expansion."], "on_the_method": {"known_error": "We have no test on crystals of molecules or on bands as narrow as its electrons' and holes', whose masses depend strongly on the functional, and whose real carriers often hop as small polarons."}}, "run_times": {"this_property": ["r²SCAN+rVV10 single point with band energies, 4 runs (80 atoms, 18 k-points): from 43 s (bands at 66 k-points) to 2.3 min (bands at 320 k-points) on 16 vCPUs (Intel Xeon), summing to 5.9 min.", "BoltzTraP2, band interpolation and Boltzmann transport (80 atoms, 4 bands, 68 irreducible k-points): 3 s on 4 vCPUs (AMD EPYC).", "Together these used 95 vCPU-minutes."]}}